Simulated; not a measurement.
{"formula": "BaHg2F8", "space_group": "I422", "property": "magnetic ground state among collinear orders", "method": {"name": "r²SCAN", "program": "dft", "known_error": "On insulators without a U in our tests, it told rightly whether a magnet has a net moment or is an antiferromagnet in 124 of 135, missed measured ordered moments by 0.4 μB on average, and gave an order to 9 of 22 that really have none. Its competing phases and elements may have used any of our builds. Put on one zero, their energies agreed within 0.13 meV per atom in nine of ten, but about one magnetic run in fifty ended in another state."}, "notes": ["The moments are spins alone, and a site's is that within a sphere whose radius is about 0.4 of its atom's shortest bond.", "The values with spin–orbit coupling rest on a further run, with no atom moved and the spins started along c. All the others leave it out."], "caution": "Some of these results are doubtful; see the notes after them.", "structure": {"cell": {"a": 5.658, "c": 12.501}, "sites": [["Ba", "2a", 0, 0, 0], ["Hg", "4d", 0, 0.5, 0.25], ["F", "16k", 0.1859, 0.3047, 0.8598]], "relaxed_in": "r²SCAN", "starting_structure": "a calculated one from the Alexandria database"}, "values": {"magnetic_order": "antiferromagnetic", "kind_of_order_is_decided_in_this_method": false, "net_moment_μB_per_formula_unit": 0.0, "site_moments_μB": {"Hg": [0.34, -0.34], "F": [0.17, -0.17]}, "with_spin_orbit": {"sizes_of_spin_moments_μB": {"Hg": 0.33, "F": 0.16}}, "without_it_on_the_same_k_points": {"sizes_of_spin_moments_μB": {"Hg": 0.34, "F": 0.17}}, "list_of_orders": [{"order": "the ground state's order (spins opposed in none of the Hg–Hg pairs at 4.00 Å and all at 6.25 Å)", "energy_meV_per_magnetic_atom": -0.4}, {"order": "parallel spins", "energy_meV_per_magnetic_atom": 0}, {"order": "spins opposed in half of the Hg–Hg pairs at 4.00 Å and half at 6.25 Å", "energy_meV_per_magnetic_atom": 0.5}, {"order": "spins opposed in half of the Hg–Hg pairs at 4.00 Å and all at 6.25 Å", "energy_meV_per_magnetic_atom": 0.5}, {"order": "spins opposed in all of the Hg–Hg pairs at 4.00 Å and none at 6.25 Å", "energy_meV_per_magnetic_atom": 1.1}]}, "ground_state": {"method": "r²SCAN", "program": "dft", "energy_above_hull_meV_per_atom": 18}, "notes_on_the_results": {"notes": ["By their coarse meshes of k-points, the list's energies can be several meV off.", "Another structure of this formula, one built by analogy with a form of BaSc₂F₈, in space group C2, lies 17 meV per atom below the crystal.", "The magnetic order is undecided, since the lowest states are too close to rank with confidence. One of them has a net moment of 2.0 μB per formula unit, and the values are for another. Spins are parallel out to 5.66 Å, and opposed in all of the Hg–Hg pairs at 6.25 Å and in all at 7.42 Å. The spins form alternating (001) layers, 6.3 Å apart.", "This is the lowest state found from eight collinear starts. The list's distances and energies, per Hg, are from rougher runs with fewer k-points, on the structure relaxed from parallel spins. With the full k-points, and relaxed only where that promised a gain, this state lies 0.4 meV per Hg below parallel spins. Relaxing this order promised next to no gain, so its structure is the one to which the parallel start relaxed. The gap depends on the order: in r²SCAN and on the same k-points, another state, with a net moment of 2.0 μB per formula unit, has a gap that is 0.11 eV narrower. The list leaves out further states, from +0.5 up.", "At its size, the gap in r²SCAN is typically 20 to 40% too narrow, by our tests, and can be under half the real one."]}}